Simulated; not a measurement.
{"formula": "Cu2ZnF6", "space_group": "Pnnm", "property": "Bader charges", "method": {"name": "r²SCAN+U (U = 3 eV on Cu), with Bader's analysis of the density", "program": "our DFT code", "known_error": "In our tests on over 100 crystals, our DFT code's and VASP's mean charges of an element differed by 0.01 e in the median, and by about 0.3 e at most, in perchlorates, where our DFT code's match a calculation with all the electrons."}, "notes": ["A Bader charge is not an oxidation state: in a salt it's usually smaller, and in an alloy it also counts how the atoms share the space.", "Our own script averages the atoms' charges, and gives any maximum of the density on a bond between two like atoms of a non-metal or metalloid to those atoms.", "The remaining notes are on the crystal's structure and ground state.", "In our tests on five chlorides and bromides, the gap in r²SCAN with a U was up to 1.5 eV too narrow. We have tested no fluoride, whose gap may be several eV too narrow.", "r²SCAN+U can choose the wrong magnetic order, or give one to a crystal that really has none."], "structure": {"cell": {"a": 4.547, "b": 5.611, "c": 8.415}, "sites": [["Cu", "4e", 0, 0, 0.1792], ["Zn", "2c", 0, 0.5, 0], ["F", "4g", 0.1943, 0.1614, 0], ["F", "8h", 0.2471, 0.1463, 0.3321]], "relaxed_in": "r²SCAN+U (U = 3 eV on Cu)", "starting_structure": "a calculated one from the Alexandria database"}, "values": {"mean_charges_e": {"Cu": 1.45, "Zn": 1.53, "F": -0.74}, "mean_basin_volumes_Å3": {"Cu": 9.3, "Zn": 8.6, "F": 13.4}}, "ground_state": {"method": "r²SCAN+U", "program": "our DFT code", "energy_above_hull_meV_per_atom": 40, "magnetic_order": "antiferromagnetic"}, "run_times": {"this_property": ["Our DFT code, r²SCAN+U single point with Bader charges (18 atoms, 180 k-points, spin-polarised): 46 s on 16 vCPUs (AMD EPYC)."]}}